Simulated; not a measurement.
{"series": "P on S in 2H-WS₂", "what_changes": "the dopant's concentration, and with it the shape of its ordered array", "about": "These values are gathered from the members' own records, and the series may have further members that aren't given here. A pair of members is compared in the methods that have both. The methods disagree on it if two put it in opposite orders, each by more than any stated margin, and it's otherwise too close to tell if one is within that margin. Signs are counted likewise. A percentage is null where the mean size is within the margin. Agreement between methods doesn't show that they're right.", "quantities": [{"quantity": "free electrons for each dopant, with holes negative", "methods_and_checks": ["Plane-wave PAW calculations in VASP 6.6.1 (our patched build) of ordered supercells with the undoped lattice, on r²SCAN's structures (with rVV10 in a layered host), with no spin–orbit coupling. Our own script unfolds their bands onto the host's."], "members": [{"member": "1% of the S sites (3.7×10²⁰ cm⁻³)", "r²SCAN": -1.0, "TASK": -1.0, "LAK": -1.0}, {"member": "1.56% of the S sites (5.7×10²⁰ cm⁻³)", "HSE06": -1.0, "r²SCAN": -1.0, "TASK": -1.0, "LAK": -1.0}, {"member": "2.08% of the S sites (7.7×10²⁰ cm⁻³)", "HSE06": -1.0, "r²SCAN": -1.0, "TASK": -1.0, "LAK": -1.0}, {"member": "6.25% of the S sites (2.3×10²¹ cm⁻³)", "HSE06": -1.0, "r²SCAN": -1.0, "TASK": -1.0, "LAK": -1.0}], "agreement": {"margin": 0.15, "all methods": {"on_each_member's_sign": {"agree": 4, "disagree": 0}, "on_each_pair's_order": {"agree": 0, "disagree": 0, "too_close_to_tell": 6}}, "TASK against r²SCAN": {"on_each_member's_sign": {"agree": 4, "disagree": 0}, "on_each_pair's_order": {"agree": 0, "disagree": 0, "too_close_to_tell": 6}, "mean_difference": 0.0, "mean_absolute_difference_as_percent_of_the_mean_size": 0.0, "mean_absolute_difference_in_changes_between_members_as_percent_of_their_mean_size": null}, "LAK against r²SCAN": {"on_each_member's_sign": {"agree": 4, "disagree": 0}, "on_each_pair's_order": {"agree": 0, "disagree": 0, "too_close_to_tell": 6}, "mean_difference": 0.0, "mean_absolute_difference_as_percent_of_the_mean_size": 0.0, "mean_absolute_difference_in_changes_between_members_as_percent_of_their_mean_size": null}, "HSE06 against r²SCAN": {"on_each_member's_sign": {"agree": 3, "disagree": 0}, "on_each_pair's_order": {"agree": 0, "disagree": 0, "too_close_to_tell": 3}, "mean_difference": 0.0, "mean_absolute_difference_as_percent_of_the_mean_size": 0.0, "mean_absolute_difference_in_changes_between_members_as_percent_of_their_mean_size": null}}}, {"quantity": "the change in the gap between the host's band edges, at the undoped lattice, in eV", "methods_and_checks": ["Plane-wave PAW calculations in VASP 6.6.1 (our patched build) of ordered supercells with the undoped lattice, on r²SCAN's structures (with rVV10 in a layered host), with no spin–orbit coupling. Our own script unfolds their bands onto the host's. None of these functionals has the carriers' dynamical screening, which narrows a real doped crystal's gap, and only the hybrid has part of their exchange. The gap's narrowing by carriers missed our check: for Si in β-Ga₂O₃ and Zn in GaAs, HSE06 gave only about 12% of that inferred from measurements, and the meta-GGAs about 5%. For 11 isovalent dopants in tetrahedral hosts and In₂O₃, HSE06's change of gap, with the lattice free, always had the measured sign, and a median error of 0.02 eV, or 18% (15 to 34% in the meta-GGAs). It missed our check on the differences between one host's dopants. The array's shape matters. For 147 dopants in two shapes of cell, scaled to one concentration, r²SCAN's change of gap differed by a median of 0.012 eV (28% of it), and for one in ten by over 0.04 eV, or more than its own size. The edges are the host's own, at Γ and at 0.53 of the way from Γ to K, and each is the mean of any states that the dopant splits, at one k-point of the cell. Its own states, a split-off one or another valley may lie further into the gap."], "members": [{"member": "1% of the S sites (3.7×10²⁰ cm⁻³)", "r²SCAN": -0.038, "TASK": -0.046, "LAK": -0.04}, {"member": "1.56% of the S sites (5.7×10²⁰ cm⁻³)", "HSE06": -0.106, "r²SCAN": -0.051, "TASK": -0.064, "LAK": -0.055}, {"member": "2.08% of the S sites (7.7×10²⁰ cm⁻³)", "HSE06": -0.134, "r²SCAN": -0.073, "TASK": -0.09, "LAK": -0.077}, {"member": "6.25% of the S sites (2.3×10²¹ cm⁻³)", "HSE06": -0.304, "r²SCAN": -0.211, "TASK": -0.255, "LAK": -0.222}], "agreement": {"margin": 0.01, "all methods": {"on_each_member's_sign": {"agree": 4, "disagree": 0}, "on_each_pair's_order": {"agree": 6, "disagree": 0}}, "TASK against r²SCAN": {"on_each_member's_sign": {"agree": 4, "disagree": 0}, "on_each_pair's_order": {"agree": 6, "disagree": 0}, "mean_difference": -0.0205, "mean_absolute_difference_as_percent_of_the_mean_size": 22.0, "mean_absolute_difference_in_changes_between_members_as_percent_of_their_mean_size": 20.7}, "LAK against r²SCAN": {"on_each_member's_sign": {"agree": 4, "disagree": 0}, "on_each_pair's_order": {"agree": 6, "disagree": 0}, "mean_difference": -0.00525, "mean_absolute_difference_as_percent_of_the_mean_size": 5.6, "mean_absolute_difference_in_changes_between_members_as_percent_of_their_mean_size": 5.0}, "HSE06 against r²SCAN": {"on_each_member's_sign": {"agree": 3, "disagree": 0}, "on_each_pair's_order": {"agree": 3, "disagree": 0}, "mean_difference": -0.0697, "mean_absolute_difference_as_percent_of_the_mean_size": 62.4, "mean_absolute_difference_in_changes_between_members_as_percent_of_their_mean_size": 23.7}}}, {"quantity": "the change in the gap once the lattice is free, in eV", "methods_and_checks": ["Plane-wave PAW calculations in VASP 6.6.1 (our patched build) of ordered supercells with the undoped lattice, on r²SCAN's structures (with rVV10 in a layered host), with no spin–orbit coupling. Our own script unfolds their bands onto the host's. None of these functionals has the carriers' dynamical screening, which narrows a real doped crystal's gap, and only the hybrid has part of their exchange. The gap's narrowing by carriers missed our check: for Si in β-Ga₂O₃ and Zn in GaAs, HSE06 gave only about 12% of that inferred from measurements, and the meta-GGAs about 5%. For 11 isovalent dopants in tetrahedral hosts and In₂O₃, HSE06's change of gap, with the lattice free, always had the measured sign, and a median error of 0.02 eV, or 18% (15 to 34% in the meta-GGAs). It missed our check on the differences between one host's dopants. The array's shape matters. For 147 dopants in two shapes of cell, scaled to one concentration, r²SCAN's change of gap differed by a median of 0.012 eV (28% of it), and for one in ten by over 0.04 eV, or more than its own size. The edges are the host's own, at Γ and at 0.53 of the way from Γ to K, and each is the mean of any states that the dopant splits, at one k-point of the cell. Its own states, a split-off one or another valley may lie further into the gap. To that is added the undoped host's change of gap, in r²SCAN+rVV10, under the strain that would free the doped cell."], "members": [{"member": "1% of the S sites (3.7×10²⁰ cm⁻³)", "r²SCAN": -0.062, "TASK": -0.07, "LAK": -0.064}, {"member": "1.56% of the S sites (5.7×10²⁰ cm⁻³)", "HSE06": -0.143, "r²SCAN": -0.088, "TASK": -0.1, "LAK": -0.091}, {"member": "2.08% of the S sites (7.7×10²⁰ cm⁻³)", "HSE06": -0.179, "r²SCAN": -0.118, "TASK": -0.135, "LAK": -0.122}, {"member": "6.25% of the S sites (2.3×10²¹ cm⁻³)", "HSE06": -0.392, "r²SCAN": -0.299, "TASK": -0.343, "LAK": -0.31}], "agreement": {"margin": 0.01, "all methods": {"on_each_member's_sign": {"agree": 4, "disagree": 0}, "on_each_pair's_order": {"agree": 6, "disagree": 0}}, "TASK against r²SCAN": {"on_each_member's_sign": {"agree": 4, "disagree": 0}, "on_each_pair's_order": {"agree": 6, "disagree": 0}, "mean_difference": -0.0203, "mean_absolute_difference_as_percent_of_the_mean_size": 14.3, "mean_absolute_difference_in_changes_between_members_as_percent_of_their_mean_size": 15.2}, "LAK against r²SCAN": {"on_each_member's_sign": {"agree": 4, "disagree": 0}, "on_each_pair's_order": {"agree": 6, "disagree": 0}, "mean_difference": -0.005, "mean_absolute_difference_as_percent_of_the_mean_size": 3.5, "mean_absolute_difference_in_changes_between_members_as_percent_of_their_mean_size": 3.8}, "HSE06 against r²SCAN": {"on_each_member's_sign": {"agree": 3, "disagree": 0}, "on_each_pair's_order": {"agree": 3, "disagree": 0}, "mean_difference": -0.0697, "mean_absolute_difference_as_percent_of_the_mean_size": 41.4, "mean_absolute_difference_in_changes_between_members_as_percent_of_their_mean_size": 18.0}}}, {"quantity": "the Fermi level's depth into the valence band, in eV", "methods_and_checks": ["Plane-wave PAW calculations in VASP 6.6.1 (our patched build) of ordered supercells with the undoped lattice, on r²SCAN's structures (with rVV10 in a layered host), with no spin–orbit coupling. Our own script unfolds their bands onto the host's. The rise of the absorption edge, or of the Fermi level over the valence edge, missed our check: for 10 donors in oxides and GaN, HSE06's was always above the measured one, by a median of 0.24 eV, or 82%, and the meta-GGAs' by 0.23 to 0.29 eV. It had the right order in 39 of the 41 pairs of one lab's samples that differ by over 0.05 eV. Between two shapes of cell, for 120 donors and acceptors in r²SCAN, the dopant's effect on the Fermi level differed by a median of 0.006 eV (2% of its depth), and for one in ten by over 0.04 eV (9%). Its effect on the mass differed by under 4% of the mass for nine in ten. "], "members": [{"member": "1% of the S sites (3.7×10²⁰ cm⁻³)", "r²SCAN": 0.244, "TASK": 0.253, "LAK": 0.254}, {"member": "1.56% of the S sites (5.7×10²⁰ cm⁻³)", "HSE06": 0.352, "r²SCAN": 0.319, "TASK": 0.331, "LAK": 0.333}, {"member": "2.08% of the S sites (7.7×10²⁰ cm⁻³)", "HSE06": 0.442, "r²SCAN": 0.397, "TASK": 0.412, "LAK": 0.412}], "agreement": {"margin": 0.03, "all methods": {"on_each_member's_sign": {"agree": 3, "disagree": 0}, "on_each_pair's_order": {"agree": 3, "disagree": 0}}, "TASK against r²SCAN": {"on_each_member's_sign": {"agree": 3, "disagree": 0}, "on_each_pair's_order": {"agree": 3, "disagree": 0}, "mean_difference": 0.012, "mean_absolute_difference_as_percent_of_the_mean_size": 3.7, "mean_absolute_difference_in_changes_between_members_as_percent_of_their_mean_size": 3.9}, "LAK against r²SCAN": {"on_each_member's_sign": {"agree": 3, "disagree": 0}, "on_each_pair's_order": {"agree": 3, "disagree": 0}, "mean_difference": 0.013, "mean_absolute_difference_as_percent_of_the_mean_size": 4.1, "mean_absolute_difference_in_changes_between_members_as_percent_of_their_mean_size": 3.3}, "HSE06 against r²SCAN": {"on_each_member's_sign": {"agree": 2, "disagree": 0}, "on_each_pair's_order": {"agree": 1, "disagree": 0}, "mean_difference": 0.039, "mean_absolute_difference_as_percent_of_the_mean_size": 10.9, "mean_absolute_difference_in_changes_between_members_as_percent_of_their_mean_size": 15.4}}}, {"quantity": "the holes' optical mass, in free electron masses", "methods_and_checks": ["Plane-wave PAW calculations in VASP 6.6.1 (our patched build) of ordered supercells with the undoped lattice, on r²SCAN's structures (with rVV10 in a layered host), with no spin–orbit coupling. Our own script unfolds their bands onto the host's. The masses missed our check against measured plasma energies: for 10 pairs of host and dopant, HSE06's median error was 32%, and the meta-GGAs' 19 to 34%. In HSE06, Mo in In₂O₃ got no mass, and counts as a miss. P in Ge was within 1%, Sn in In₂O₃ about 10% too light, C in GaAs 45% too heavy, and Nb in SrTiO₃ 65% too light. Two labs' masses for Al in ZnO themselves differ by a factor of 1.8. Between two shapes of cell, for 120 donors and acceptors in r²SCAN, the dopant's effect on the Fermi level differed by a median of 0.006 eV (2% of its depth), and for one in ten by over 0.04 eV (9%). Its effect on the mass differed by under 4% of the mass for nine in ten."], "members": [{"member": "1% of the S sites (3.7×10²⁰ cm⁻³)", "r²SCAN": 0.735, "TASK": 0.703, "LAK": 0.71}, {"member": "1.56% of the S sites (5.7×10²⁰ cm⁻³)", "HSE06": 0.703, "r²SCAN": 0.785, "TASK": 0.753, "LAK": 0.753}, {"member": "2.08% of the S sites (7.7×10²⁰ cm⁻³)", "HSE06": 0.725, "r²SCAN": 0.808, "TASK": 0.772, "LAK": 0.781}, {"member": "6.25% of the S sites (2.3×10²¹ cm⁻³)", "HSE06": 0.722}], "agreement": {"margin": 0.06, "all methods": {"on_each_member's_sign": {"agree": 3, "disagree": 0}, "on_each_pair's_order": {"agree": 1, "disagree": 0, "too_close_to_tell": 2}}, "TASK against r²SCAN": {"on_each_member's_sign": {"agree": 3, "disagree": 0}, "on_each_pair's_order": {"agree": 1, "disagree": 0, "too_close_to_tell": 2}, "mean_difference": -0.0333, "mean_absolute_difference_as_percent_of_the_mean_size": 4.3, "mean_absolute_difference_in_changes_between_members_as_percent_of_their_mean_size": null}, "LAK against r²SCAN": {"on_each_member's_sign": {"agree": 3, "disagree": 0}, "on_each_pair's_order": {"agree": 1, "disagree": 0, "too_close_to_tell": 2}, "mean_difference": -0.028, "mean_absolute_difference_as_percent_of_the_mean_size": 3.6, "mean_absolute_difference_in_changes_between_members_as_percent_of_their_mean_size": null}, "HSE06 against r²SCAN": {"on_each_member's_sign": {"agree": 2, "disagree": 0}, "on_each_pair's_order": {"agree": 0, "disagree": 0, "too_close_to_tell": 1}, "mean_difference": -0.0825, "mean_absolute_difference_as_percent_of_the_mean_size": 10.4, "mean_absolute_difference_in_changes_between_members_as_percent_of_their_mean_size": null}}}, {"quantity": "the holes' optical mass over that of the undoped host's rigid bands with as many, less one, in %", "methods_and_checks": ["Plane-wave PAW calculations in VASP 6.6.1 (our patched build) of ordered supercells with the undoped lattice, on r²SCAN's structures (with rVV10 in a layered host), with no spin–orbit coupling. Our own script unfolds their bands onto the host's. Between two shapes of cell, for 120 donors and acceptors in r²SCAN, the dopant's effect on the Fermi level differed by a median of 0.006 eV (2% of its depth), and for one in ten by over 0.04 eV (9%). Its effect on the mass differed by under 4% of the mass for nine in ten."], "members": [{"member": "1% of the S sites (3.7×10²⁰ cm⁻³)", "r²SCAN": 4.0, "TASK": 3.0, "LAK": 3.0}, {"member": "1.56% of the S sites (5.7×10²⁰ cm⁻³)", "HSE06": 2.0, "r²SCAN": 6.0, "TASK": 5.0, "LAK": 5.0}, {"member": "2.08% of the S sites (7.7×10²⁰ cm⁻³)", "HSE06": 1.0, "r²SCAN": 5.0, "TASK": 4.0, "LAK": 3.0}, {"member": "6.25% of the S sites (2.3×10²¹ cm⁻³)", "HSE06": -7.0}], "agreement": {"margin": 8.0, "all methods": {"on_each_member's_sign": {"agree": 0, "disagree": 0, "too_close_to_tell": 3}, "on_each_pair's_order": {"agree": 0, "disagree": 0, "too_close_to_tell": 3}}, "TASK against r²SCAN": {"on_each_member's_sign": {"agree": 0, "disagree": 0, "too_close_to_tell": 3}, "on_each_pair's_order": {"agree": 0, "disagree": 0, "too_close_to_tell": 3}, "mean_difference": -1.0, "mean_absolute_difference_as_percent_of_the_mean_size": null, "mean_absolute_difference_in_changes_between_members_as_percent_of_their_mean_size": null}, "LAK against r²SCAN": {"on_each_member's_sign": {"agree": 0, "disagree": 0, "too_close_to_tell": 3}, "on_each_pair's_order": {"agree": 0, "disagree": 0, "too_close_to_tell": 3}, "mean_difference": -1.33, "mean_absolute_difference_as_percent_of_the_mean_size": null, "mean_absolute_difference_in_changes_between_members_as_percent_of_their_mean_size": null}, "HSE06 against r²SCAN": {"on_each_member's_sign": {"agree": 0, "disagree": 0, "too_close_to_tell": 2}, "on_each_pair's_order": {"agree": 0, "disagree": 0, "too_close_to_tell": 1}, "mean_difference": -4.0, "mean_absolute_difference_as_percent_of_the_mean_size": null, "mean_absolute_difference_in_changes_between_members_as_percent_of_their_mean_size": null}}}, {"quantity": "the lattice's mean linear strain over the dopants' density, in Å³", "methods_and_checks": ["r²SCAN+rVV10 in VASP 6.6.1 (our patched build): the stress of an ordered supercell, relaxed at the undoped lattice, over the host's stiffness. Against measured lattices, for 17 dopants in Si, Ge, diamond, GaAs, GaSb and two oxides, the median error in the strain over the dopants' density was 0.25 Å³, or 9%, with every sign right, which passed our check. In those oxides, Nb's in SrTiO₃ was 1% too large, and Sn's in In₂O₃ 37% too small. It has no layered host."], "members": [{"member": "1% of the S sites (3.7×10²⁰ cm⁻³)", "r²SCAN+rVV10": -2.38}, {"member": "1.56% of the S sites (5.7×10²⁰ cm⁻³)", "r²SCAN+rVV10": -2.25}, {"member": "2.08% of the S sites (7.7×10²⁰ cm⁻³)", "r²SCAN+rVV10": -2.0}, {"member": "6.25% of the S sites (2.3×10²¹ cm⁻³)", "r²SCAN+rVV10": -1.13}]}, {"quantity": "the strain across c over the dopants' density, in Å³", "methods_and_checks": ["r²SCAN+rVV10 in VASP 6.6.1 (our patched build): the stress of an ordered supercell, relaxed at the undoped lattice, over the host's stiffness. Against measured lattices, for 17 dopants in Si, Ge, diamond, GaAs, GaSb and two oxides, the median error in the strain over the dopants' density was 0.25 Å³, or 9%, with every sign right, which passed our check. In those oxides, Nb's in SrTiO₃ was 1% too large, and Sn's in In₂O₃ 37% too small. It has no layered host."], "members": [{"member": "1% of the S sites (3.7×10²⁰ cm⁻³)", "r²SCAN+rVV10": 2.46}, {"member": "1.56% of the S sites (5.7×10²⁰ cm⁻³)", "r²SCAN+rVV10": 2.44}, {"member": "2.08% of the S sites (7.7×10²⁰ cm⁻³)", "r²SCAN+rVV10": 2.35}, {"member": "6.25% of the S sites (2.3×10²¹ cm⁻³)", "r²SCAN+rVV10": 1.78}]}, {"quantity": "the strain along c over the dopants' density, in Å³", "methods_and_checks": ["r²SCAN+rVV10 in VASP 6.6.1 (our patched build): the stress of an ordered supercell, relaxed at the undoped lattice, over the host's stiffness. Against measured lattices, for 17 dopants in Si, Ge, diamond, GaAs, GaSb and two oxides, the median error in the strain over the dopants' density was 0.25 Å³, or 9%, with every sign right, which passed our check. In those oxides, Nb's in SrTiO₃ was 1% too large, and Sn's in In₂O₃ 37% too small. It has no layered host."], "members": [{"member": "1% of the S sites (3.7×10²⁰ cm⁻³)", "r²SCAN+rVV10": -12.06}, {"member": "1.56% of the S sites (5.7×10²⁰ cm⁻³)", "r²SCAN+rVV10": -11.63}, {"member": "2.08% of the S sites (7.7×10²⁰ cm⁻³)", "r²SCAN+rVV10": -10.7}, {"member": "6.25% of the S sites (2.3×10²¹ cm⁻³)", "r²SCAN+rVV10": -6.95}]}]}